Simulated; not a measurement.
{"material": "amorphous SiO₂/largely crystalline HfO₂ with an oxide layer of 75% Lu and 25% Sr", "family": "dipole layers between amorphous silica and largely crystalline hafnia", "design": {"dopant": "Lu", "codopant": "Sr", "share": 25}, "added_cations_1e14_per_cm2": {"Lu": 5.44, "Sr": 1.81}, "method": "Learned potentials made this structure. NEP89 quenched the two films, and PET-MAD relaxed them, and then, with every mass set to 25 u, melted the middle of the stack at 5000 K, held it at 3200 K for 4.5 ps, cooled it to 1400 K in 9 ps and then to 100 K, and relaxed it. r²SCAN at 500 eV (PAW, Γ point, dipole correction) then relaxed it for up to 12 steps, towards 0.12 eV/Å. Atoms tagged 0 stayed where the potentials put them, and those tagged 2 moved as one body. The undoped stacks' and crystalline oxides' values were calculated beforehand in the DFT code, with the same PAW files. A threshold shift is the vacuum step of a blank, which is the same stack with a layer of HfO₂, less this stack's.", "check_against_measurements": "This method missed its check: for six elements, differences between mean shifts were 0.32 V off, where 0.25 was allowed and predicting no change gives 0.44. That supports a large change's direction, and not its size. The other quantities are unchecked. No measured shift was compared for Lu. Measured with Sr alone, in other stacks: the most negative of five caps of unknown dose (Kirsch et al., Applied Physics Letters, 2008), whose shifts were 0.25 to 0.6 V in size (Sivasubramani et al., VLSI Symposium 2007).", "limits": "There is no silicon channel, gate metal or fixed charge, and the layer was put at the interface by hand. The potentials have no explicit long-range electrostatics. PET-MAD's energies favour large dipoles more than r²SCAN's do, so it probably exaggerates differences between layers. The slab's free faces can set its gap. The melt's height is fixed by an assumed volume for each oxide, which the added thickness mostly repeats.", "note": "This is one small glass. Its step scatters from glass to glass by 0.6 to 1.2 V, depending on the layer, so only the mean of many is a prediction. A state's shares are as the DFT code divides it among the atoms, and another division would give other shares.", "zero_of_the_shifts": "The blank only adds HfO₂ to HfO₂, which should shift nothing, yet its vacuum step lies 0.26 ± 0.05 V from that of the stack with no layer, for an unknown cause. So the zero of these shifts is unsure by about that much, and those from the blank were mostly more negative than the measured ones.", "threshold_shift_of_all_cells_V": {"mean": -0.418, "standard_error": 0.079, "cells": 126, "mean_from_the_stack_with_no_layer": -0.154}, "r2SCAN": {"vacuum_step_hafnia_less_silica_eV": -0.715, "slab_gap_eV": 4.117, "highest_filled_state_shares": {"O": 0.92, "Si": 0.0, "Hf": 0.04, "Lu": 0.03, "Sr": 0.01}, "lowest_empty_state_shares": {"O": 0.59, "Si": 0.07, "Hf": 0.04, "Lu": 0.28, "Sr": 0.02}, "threshold_shift_V": -0.747, "largest_force_left_eV_per_angstrom": 0.099, "dopants": {"Lu": {"effective_coordination_number": 4.96, "oxygen_bond_angstrom": 2.206, "share_of_its_oxygens_on_Si": 0.52, "share_of_its_oxygens_on_Hf": 0.48}, "Sr": {"effective_coordination_number": 5.5, "oxygen_bond_angstrom": 2.554, "share_of_its_oxygens_on_Si": 0.67, "share_of_its_oxygens_on_Hf": 0.42}}, "Si_O_Si_bridges": 42, "oxygens_on_one_Si": 12, "O_O_bonds": 0}, "structure_from_the_learned_potentials": {"cell_angstrom": [10.5, 10.5, 29.0], "elements": "O Si O O O O O O O O O O O Si Si Si O O Si Si O O O O Si Si O Si Si O Si O Si O O O O Si O Si Si O O O Si O O O O O Si O O O O O O O Si O Si O Si O O Si Si Si Si O O O Hf O O Hf Hf O O O O O O O O O O O O Hf O O O Hf O Hf O O O O O O Hf O Hf O O Hf Hf Hf O O Hf O O O Hf Hf O O O O Hf O Hf Hf O Hf O Hf O Hf O O Hf Hf O O O Hf O O O Hf O Lu Lu Sr Sr O O Lu O O O O Lu O O O O Lu Lu", "tags": "0110011100010000110011011111000110010011100000101001011000011110001100111112112222211121222111121121222111221121222211221121212211222112221112121111111111111111111", "positions_angstrom": [[9.02, 7.674, 6.039], [7.644, 7.773, 12.076], [3.677, 7.702, 10.561], [6.569, 7.898, 8.649], [5.704, 0.952, 7.691], [6.001, 7.771, 12.034], [0.28, 5.237, 12.377], [2.381, 1.539, 10.028], [7.184, 9.766, 6.101], [5.627, 4.313, 5.473], [6.888, 3.154, 7.358], [3.668, 2.404, 12.165], [9.786, 10.264, 5.999], [10.114, 6.482, 6.377], [3.222, 9.884, 6.319], [6.782, 3.162, 5.729], [4.094, 6.066, 12.584], [2.518, 4.8, 14.225], [4.653, 4.762, 6.739], [9.652, 3.538, 6.014], [5.605, 5.947, 10.308], [1.87, 9.381, 9.713], [3.261, 10.345, 7.871], [5.732, 2.318, 9.767], [9.653, 5.969, 13.338], [2.238, 7.786, 9.77], [5.28, 0.43, 11.787], [4.012, 5.386, 14.097], [9.175, 4.836, 8.636], [6.327, 1.685, 5.239], [5.993, 0.391, 6.167], [6.914, 10.314, 9.832], [2.233, 2.579, 11.346], [0.166, 2.249, 5.872], [3.303, 5.57, 6.314], [2.029, 4.109, 10.724], [5.41, 5.811, 7.705], [2.508, 6.942, 6.731], [8.054, 8.847, 13.171], [6.35, 1.09, 10.677], [7.636, 8.956, 9.308], [2.224, 7.022, 8.324], [3.272, 8.268, 6.239], [9.987, 6.098, 7.969], [8.67, 9.215, 6.53], [1.891, 0.118, 5.698], [8.239, 8.177, 10.604], [4.352, 3.371, 7.575], [7.48, 1.71, 11.618], [10.084, 5.055, 5.567], [0.534, 0.724, 6.401], [10.01, 4.615, 10.011], [1.067, 7.062, 6.02], [1.1, 2.372, 12.447], [10.202, 7.29, 14.009], [8.748, 9.251, 8.151], [8.274, 3.358, 5.158], [9.363, 3.619, 7.597], [5.638, 2.512, 8.164], [3.477, 0.265, 13.944], [4.36, 1.17, 12.974], [8.246, 6.28, 12.488], [0.807, 5.195, 10.835], [4.597, 10.316, 5.599], [0.81, 0.624, 8.031], [6.348, 6.304, 8.904], [5.414, 2.083, 15.619], [4.798, 6.873, 11.385], [2.168, 0.381, 8.921], [7.698, 5.417, 8.9], [9.37, 4.716, 14.313], [1.231, 6.75, 10.568], [0.346, 7.672, 18.568], [7.041, 7.377, 16.426], [9.036, 1.295, 17.738], [2.006, 0.88, 23.41], [1.951, 0.125, 19.683], [1.898, 9.142, 18.386], [3.755, 7.278, 23.841], [3.755, 10.086, 23.782], [7.254, 10.087, 23.79], [7.257, 2.029, 23.84], [3.756, 4.836, 23.787], [0.091, 9.049, 20.174], [7.236, 3.668, 20.116], [0.428, 2.357, 15.961], [8.996, 4.883, 21.834], [3.92, 2.647, 15.709], [9.005, 7.604, 22.026], [9.005, 0.882, 23.412], [5.504, 10.131, 21.828], [5.7, 9.117, 18.152], [4.172, 6.546, 15.289], [5.465, 10.378, 19.789], [0.27, 6.205, 20.006], [2.006, 6.13, 23.414], [7.22, 6.23, 20.01], [9.019, 3.813, 18.148], [8.995, 10.131, 21.828], [7.104, 1.03, 19.39], [7.254, 4.838, 23.795], [5.505, 4.882, 21.833], [5.507, 0.881, 23.414], [5.208, 6.558, 18.347], [5.592, 4.982, 19.708], [2.361, 6.653, 18.648], [3.756, 2.026, 23.84], [0.256, 3.467, 22.314], [9.435, 0.956, 15.733], [1.91, 4.944, 19.658], [2.003, 4.878, 21.832], [8.989, 6.571, 18.306], [3.758, 8.716, 22.311], [2.006, 2.352, 22.022], [5.506, 7.603, 22.028], [2.003, 10.127, 21.827], [3.682, 8.085, 18.28], [9.05, 5.12, 19.733], [0.254, 10.086, 23.78], [0.257, 7.278, 23.84], [1.565, 4.077, 17.962], [3.838, 0.916, 19.729], [0.256, 8.715, 22.31], [6.856, 2.674, 16.103], [7.256, 3.472, 22.317], [9.0, 10.378, 19.587], [7.257, 7.28, 23.842], [3.756, 3.467, 22.314], [0.145, 1.097, 19.763], [7.402, 2.672, 18.179], [0.258, 2.027, 23.839], [9.004, 6.133, 23.417], [5.508, 2.354, 22.028], [5.915, 4.085, 17.945], [7.306, 7.674, 18.591], [5.507, 6.132, 23.418], [9.006, 2.355, 22.026], [0.255, 4.837, 23.785], [7.313, 9.02, 20.187], [0.357, 2.563, 18.171], [3.772, 4.171, 20.133], [2.006, 7.601, 22.024], [0.235, 3.678, 20.154], [7.255, 8.721, 22.314], [5.686, 1.671, 13.96], [0.791, 3.56, 14.169], [9.203, 8.286, 15.673], [1.972, 7.824, 14.904], [7.421, 3.673, 13.223], [8.94, 9.039, 18.067], [5.432, 4.603, 14.374], [7.521, 0.364, 13.337], [1.898, 1.249, 17.943], [0.406, 7.469, 16.628], [8.88, 1.752, 14.015], [0.074, 9.934, 15.417], [5.796, 9.226, 16.039], [5.182, 0.7, 16.466], [3.926, 8.836, 20.142], [7.72, 10.156, 15.462], [3.638, 9.018, 16.433], [2.951, 0.745, 16.152], [5.783, 5.563, 16.339]]}, "structure_after_r2SCAN": {"cell_angstrom": [10.5, 10.5, 29.0], "elements": "O Si O O O O O O O O O O O Si Si Si O O Si Si O O O O Si Si O Si Si O Si O Si O O O O Si O Si Si O O O Si O O O O O Si O O O O O O O Si O Si O Si O O Si Si Si Si O O O Hf O O Hf Hf O O O O O O O O O O O O Hf O O O Hf O Hf O O O O O O Hf O Hf O O Hf Hf Hf O O Hf O O O Hf Hf O O O O Hf O Hf Hf O Hf O Hf O Hf O O Hf Hf O O O Hf O O O Hf O Lu Lu Sr Sr O O Lu O O O O Lu O O O O Lu Lu", "tags": "0110011100010000110011011111000110010011100000101001011000011110001100111112112222211121222111121121222111221121222211221121212211222112221112121111111111111111111", "positions_angstrom": [[9.02, 7.674, 6.039], [7.627, 7.854, 12.06], [3.72, 7.795, 10.45], [6.569, 7.898, 8.649], [5.704, 0.952, 7.691], [5.996, 7.831, 11.963], [0.259, 5.259, 12.31], [2.453, 1.572, 9.962], [7.184, 9.766, 6.101], [5.627, 4.313, 5.473], [6.888, 3.154, 7.358], [3.774, 2.494, 12.042], [9.786, 10.264, 5.999], [10.114, 6.482, 6.377], [3.222, 9.884, 6.319], [6.782, 3.162, 5.729], [3.981, 6.23, 12.499], [2.533, 4.724, 14.005], [4.653, 4.762, 6.739], [9.652, 3.538, 6.014], [5.596, 5.957, 10.302], [1.843, 9.403, 9.711], [3.261, 10.345, 7.871], [5.736, 2.356, 9.752], [9.693, 6.095, 13.263], [2.244, 7.817, 9.748], [5.384, 0.489, 11.734], [3.951, 5.459, 13.977], [9.175, 4.836, 8.636], [6.327, 1.685, 5.239], [5.993, 0.391, 6.167], [6.948, 10.361, 9.772], [2.317, 2.63, 11.26], [0.166, 2.249, 5.872], [3.303, 5.57, 6.314], [2.075, 4.161, 10.648], [5.41, 5.811, 7.705], [2.508, 6.942, 6.731], [7.977, 8.939, 13.176], [6.423, 1.144, 10.62], [7.631, 8.975, 9.294], [2.224, 7.022, 8.324], [3.272, 8.268, 6.239], [9.987, 6.098, 7.969], [8.67, 9.215, 6.53], [1.891, 0.118, 5.698], [8.259, 8.256, 10.606], [4.352, 3.371, 7.575], [7.578, 1.828, 11.484], [10.084, 5.055, 5.567], [0.534, 0.724, 6.401], [10.037, 4.62, 9.986], [1.067, 7.062, 6.02], [1.169, 2.363, 12.319], [10.271, 7.464, 13.795], [8.748, 9.251, 8.151], [8.274, 3.358, 5.158], [9.363, 3.619, 7.597], [5.638, 2.512, 8.164], [3.599, 0.392, 13.851], [4.48, 1.289, 12.878], [8.252, 6.373, 12.444], [0.84, 5.222, 10.788], [4.597, 10.316, 5.599], [0.81, 0.624, 8.031], [6.348, 6.304, 8.904], [5.531, 2.325, 15.468], [4.786, 6.943, 11.322], [2.168, 0.381, 8.921], [7.698, 5.417, 8.9], [9.383, 4.911, 14.301], [1.252, 6.788, 10.562], [0.464, 8.013, 18.32], [7.088, 7.688, 16.18], [9.17, 1.598, 17.569], [2.121, 1.261, 23.164], [2.095, 0.44, 19.469], [2.011, 9.517, 18.081], [3.87, 7.66, 23.596], [3.87, 10.466, 23.537], [7.369, 10.468, 23.545], [7.372, 2.41, 23.595], [3.871, 5.217, 23.542], [0.233, 9.398, 19.928], [7.358, 4.016, 19.866], [0.633, 2.488, 15.822], [9.111, 5.264, 21.588], [4.032, 2.867, 15.494], [9.119, 7.985, 21.781], [9.12, 1.263, 23.167], [5.619, 10.512, 21.583], [5.796, 9.414, 17.934], [4.026, 6.609, 15.173], [5.581, 10.731, 19.542], [0.359, 6.551, 19.744], [2.121, 6.511, 23.169], [7.326, 6.572, 19.766], [9.145, 4.126, 17.903], [9.11, 10.512, 21.583], [7.22, 1.375, 19.17], [7.368, 5.219, 23.55], [5.62, 5.263, 21.588], [5.622, 1.262, 23.168], [5.281, 6.873, 18.132], [5.699, 5.311, 19.464], [2.455, 7.011, 18.436], [3.87, 2.408, 23.595], [0.371, 3.848, 22.069], [9.597, 1.142, 15.606], [2.021, 5.299, 19.414], [2.118, 5.259, 21.586], [9.08, 6.897, 18.028], [3.872, 9.097, 22.066], [2.121, 2.733, 21.777], [5.621, 7.984, 21.783], [2.118, 10.508, 21.582], [3.778, 8.416, 18.045], [9.155, 5.462, 19.472], [0.368, 10.467, 23.534], [0.371, 7.66, 23.595], [1.683, 4.414, 17.733], [3.976, 1.277, 19.543], [0.371, 9.096, 22.065], [6.974, 2.955, 15.872], [7.371, 3.853, 22.072], [9.13, 10.719, 19.356], [7.372, 7.661, 23.597], [3.871, 3.848, 22.068], [0.282, 1.43, 19.565], [7.528, 2.999, 17.953], [0.372, 2.408, 23.594], [9.119, 6.514, 23.172], [5.623, 2.735, 21.783], [6.029, 4.403, 17.704], [7.411, 8.009, 18.367], [5.622, 6.512, 23.173], [9.121, 2.736, 21.781], [0.369, 5.218, 23.54], [7.439, 9.366, 19.942], [0.493, 2.89, 17.996], [3.882, 4.524, 19.898], [2.12, 7.982, 21.779], [0.349, 4.034, 19.918], [7.37, 9.102, 22.069], [5.818, 1.806, 13.835], [0.737, 3.616, 13.986], [9.267, 8.47, 15.48], [2.051, 8.177, 14.658], [7.463, 3.858, 13.148], [9.068, 9.361, 17.83], [5.466, 4.824, 14.183], [7.754, 0.56, 13.212], [2.087, 1.638, 17.816], [0.525, 7.739, 16.391], [9.106, 2.0, 13.882], [0.176, 10.118, 15.168], [5.9, 9.558, 15.818], [5.308, 1.005, 16.402], [3.989, 9.214, 19.895], [7.859, 10.453, 15.319], [3.767, 9.279, 16.179], [3.025, 1.039, 16.014], [5.804, 5.88, 16.129]]}, "run_times": ["melt and quench of 2 cells with the learned potential PET-MAD, 64 runs (163 atoms): 2,035 to 5,457 s each on 4 vCPUs (AMD EPYC, Intel Xeon).", "r²SCAN relaxation, 127 runs (163 atoms): 138 to 1,285 s each on 16 vCPUs (AMD EPYC, Intel Xeon).", "HSE06 single point, 4 runs (163 atoms): 678 to 1,212 s each on 16 vCPUs (Intel Xeon)."]}